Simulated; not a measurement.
{"formula": "Ag2InGaO4", "space_group": "P-3m1", "property": "point defect", "of": {"defect": "Ag vacancy"}, "method": {"name": "DD-RSH-CAM supercell at one k-point, with the atoms held where r²SCAN left them after a search in PBEsol, and corrected for its size", "program": "VASP 6.6.1, with our DFT code for the band gap and the permittivities, and pydefect 0.10.1 for the correction", "known_error": "This sort of defect wasn't checked systematically, but donors' levels deeper than 0.1 eV were 0.4 eV from measured ones on average, and anion vacancies' 0.2 eV."}, "notes": ["Charges from +1 to −1 were calculated, in a supercell of 96 atoms whose images lie 10.8 Å apart. There, at one mean-value k-point, away from Γ, VASP relaxed ten defect structures with PBEsol, and then, with r²SCAN, the best at each charge that the defect held. A relaxation stops, often at its first step in the second functional, once it is predicted to gain under 4 meV more in the first or 8 meV in the second, and that gain is counted. One that runs out of steps may have up to 50 meV left. The size correction (after Kumagai and Oba) uses a static permittivity of 7.8 to 11.2 by axis.", "The remaining notes are on the crystal's structure and ground state.", "r²SCAN puts Cu's and Ag's filled d levels too high, so such a compound's gap is typically 0.8 to 1.5 eV too narrow, and can close."], "caution": "Some of these results are doubtful; see the notes after them.", "values": {"stable_charges": null, "transition_levels": null}, "structure": {"cell": {"a": 3.129, "c": 12.581}, "sites": [["Ag", "2d", "1/3", "2/3", 0.2575], ["In", "1a", 0, 0, 0], ["Ga", "1b", 0, 0, 0.5], ["O", "2d", "1/3", "2/3", 0.0915], ["O", "2d", "1/3", "2/3", 0.4242]], "relaxed_in": "r²SCAN", "starting_structure": "a calculated one from the Open Quantum Materials Database"}, "ground_state": {"method": "r²SCAN", "program": "our DFT code", "energy_above_hull_meV_per_atom": 49, "magnetic_order": "none"}, "notes_on_the_results": {"notes": ["VASP then ran DD-RSH-CAM on two of the defect's structures and on the perfect cell, with the atoms held. Those are the states that were stable in r²SCAN or might become so, and the hybrid hasn't tested any other charge. The valence-band top is the perfect cell's highest level, moved by r²SCAN's step from its k-point to the true top, and the gap of 2.4 eV is DD-RSH-CAM's by our DFT code. DD-RSH-CAM's share of exact exchange falls from 100% at short range to 19% at long range, which is the inverse of the crystal's electronic permittivity, and is half way between at 0.3 Å.", "Its levels in DD-RSH-CAM aren't settled, since at a charge of 0 a carrier has a wide orbital, which in so small a cell gains up to 0.3 eV too much by exchange with itself.", "Counting from the valence-band top, the study from r²SCAN's energies, in HSE06's gap of 1.8 eV, has (0/−1) at 0.11 eV. That puts (0/−1) 1.64 eV below HSE06's conduction-band bottom.", "These further numbers aren't settled. By DD-RSH-CAM's own states, at 0 and −1, (0/−1) lies 0.49 eV above the valence-band top. The energy of so spread a hole depends on the cell. At its one k-point, the perfect crystal's highest filled level lies 0.02 eV below the valence-band top, and the hole gains up to 0.31 eV by exchange with itself."]}, "run_times": {"this_property": ["Our DFT code, r²SCAN DFPT permittivity and Born charges with their ground state (8 atoms, 225 k-points, further k-points of its own for the field's response): 25 s on 16 vCPUs (Intel Xeon).", "Our DFT code, RPA@r²SCAN dielectric matrix at one q-point with its ground state (8 atoms, 9 k-points, 957 empty bands, 150 eV screening cutoff): 11 s on 16 vCPUs (AMD EPYC).", "Our DFT code, DD-RSH-CAM single point (8 atoms, 225 k-points): 40 s on 16 vCPUs (AMD EPYC).", "Our DFT code, DD-RSH-CAM's screened stand-in single point with band energies (8 atoms, 225 k-points, bands at 2 k-points): 57 s on 16 vCPUs (AMD EPYC).", "Our DFT code, r²SCAN single point (8 atoms, 144 k-points): 5 s on 4 vCPUs (Intel Xeon 6975P-C).", "Our DFT code, HSE06 single point with band energies (8 atoms, 225 k-points, bands at 2 k-points): 49 s on 16 vCPUs (AMD EPYC).", "Our DFT code, r²SCAN single point with band energies (8 atoms, 225 k-points, bands at 4 k-points): 5 s on 4 vCPUs (Intel Xeon).", "Our DFT code, r²SCAN DFPT Γ-point phonons, permittivity and Born charges with their ground state (8 atoms, 225 k-points, further k-points of its own for the field's response): 2.6 min on 4 vCPUs (Intel Xeon Platinum 8488C).", "pydefect, finite-size charge corrections, 13 runs: 2 to 3 s each on 4 vCPUs (AMD EPYC), summing to 31 s.", "Its runs, timed or not, include those on the perfect crystal, and the semilocal search for the defect's structures."]}}